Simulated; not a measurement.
{"material": "Hf3Ni2Si3", "space_group": "Cmcm (63)", "method": "Plane-wave PAW DFT in our DFT code, on a perfect, fully ordered crystal, which may really be disordered, or stable only at another pressure or temperature. The main method, r²SCAN, relaxed it at 0 K within its space group, and searched its primitive cell for a lower electronic or magnetic state. Its Fermi surface is in r²SCAN, PBEsol, LAK (the meta-GGA of Lebeda, Aschebrock and Kümmel), HSE06 and r²SCAN with spin–orbit coupling, all from that structure and any moments, with no further search. Spin–orbit coupling is left out unless it's named. The interpolated bands were cut into sheets at a row of energies, for a thermal mean at 295 K, and Chambers's formula was summed over the electrons' semiclassical orbits on them, without magnetic breakdown. Except in any section on phonons, the scattering isn't calculated. Every state is assumed to have either the same mean free path λ or the same relaxation time, whose size then cancels from the weak-field Hall coefficient. In r²SCAN with spin–orbit coupling the sheets are the program's coarser ones, since the run with the usual ones failed. The Hall tensors for assumed scattering in r²SCAN with spin–orbit coupling, at 295 K, and any bands' parts of them, come instead from further runs, in which our own code summed the weak-field limit of Chambers's formula over the sheets' triangles, with no orbits. Those sheets were cut at the usual accuracy, though in r²SCAN with spin–orbit coupling without the program's optional refinement.", "definitions": "The Hall tensor R is that of E = (R B) × J, and is negative for electrons. Its mean is a third of its trace. The Hall density is 1/|eR|, from that mean, and counts the carriers only for a single round pocket. ρλ is the resistivity times an equal path, and its mean is that of the mean conductivity. The Hall mobility is the size of the mean R over the mean resistivity, so in an anisotropic metal it mixes directions. It's left out where the anisotropy is extreme, or puts it above the mobility for every choice of axes. The ballistic conductance is per area of the named plane. x lies along a, y in the plane of a and b, and z at right angles to both.", "tests": "Our tests, as shares of a Hall tensor's largest component (or of 0.5e-10 m³/C, if that is more), for assumed scattering: in the main method, finer meshes and sheets moved about 4,000 metals' tensors at 0 K by a median 0.3%, about one in 100 by over 10%, and the worst by 56%. Our own sum over the triangles stands in for the orbits where the usual sheets failed, where ρλ differs over tenfold between directions, or where the tensors at 0 and 295 K lie very far apart. In PBEsol, VASP with BoltzTraP2 repeated 131 cells of up to 8 atoms within a median 2.5% for equal paths and 5% for equal times, though a tenth were over about 20% off, and the worst 73%. The finer settings moved the mean transverse magnetoresistance at 100 T nm by a median 0.3% of itself and up to 20%, where it's over 0.001%. HSE06's k-mesh is twice as coarse as the others', and neither it nor the phonons' meshes were tested.", "lab_check": "Our Hall coefficients missed their lab check, which was fixed beforehand for equal paths. In 15 nonmagnetic compounds at room temperature, two of them silicides and none an aluminide, the main method's differed from the measured ones by a median 59%, with one sign wrong, and 5 of 14 elements' signs were wrong too. For equal times the compounds' differed by 57%, with no sign wrong. With the phonons' own scattering they differed by 39%, with no sign wrong, in the 14 that gave a value. Most of the measurements are of films or were read off figures, and three doubtful ones were left out. Other studies of three of our worst misses, which we looked for only afterwards, differ from those used by up to tenfold and lie nearer to ours, so these figures may overstate our errors up to twofold.", "doubts": ["Some of these results are doubtful; see the notes after them."], "with_the_phonons'_scattering": "Its phonons weren't calculated, so its stability is unchecked too.", "Hall_coefficient_at_295_K_for_assumed_scattering_1e-10_m3_C": {"r²SCAN": {"equal_mean_free_paths": {"field along a": -1.01, "field along b": 1.75, "field along c": 6.44, "mean": 2.4}, "equal_relaxation_times": {"field along a": -1.76, "field along b": 2.34, "field along c": 7.03, "mean": 2.54}}, "PBEsol": {"equal_mean_free_paths": {"field along a": -0.989, "field along b": 1.85, "field along c": 6.26, "mean": 2.38}, "equal_relaxation_times": {"field along a": -1.84, "field along b": 2.53, "field along c": 7.07, "mean": 2.59}}, "LAK": {"equal_mean_free_paths": {"field along a": -0.934, "field along b": 1.96, "field along c": 6.53, "mean": 2.52}, "equal_relaxation_times": {"field along a": -1.54, "field along b": 2.48, "field along c": 7.0, "mean": 2.65}}, "HSE06": {"equal_mean_free_paths": {"field along a": -1.11, "field along b": 0.494, "field along c": 8.47, "mean": 2.62}, "equal_relaxation_times": {"field along a": -1.86, "field along b": 1.11, "field along c": 8.24, "mean": 2.5}}, "r²SCAN with spin–orbit coupling": {"equal_mean_free_paths": {"field along a": -1.0, "field along b": 1.45, "field along c": 6.11, "mean": 2.19}, "equal_relaxation_times": {"field along a": -1.72, "field along b": 2.27, "field along c": 6.91, "mean": 2.48}}}, "its_mean_for_equal_paths": {"sign": "All 5 methods with a value have it positive, though they share that assumption.", "range_across_methods_1e-10_m3_C": 0.43, "as_percent_of_their_mean_size": 18.0}, "from_that_mean": {"r²SCAN": {"sign": "as of holes", "Hall_density_1e22_per_cm3": 2.6, "Hall_density_per_atom": 0.392, "Hall_mobility_for_each_nm_of_path_cm2_V_s": 1.3}, "PBEsol": {"sign": "as of holes", "Hall_density_1e22_per_cm3": 2.63, "Hall_density_per_atom": 0.396, "Hall_mobility_for_each_nm_of_path_cm2_V_s": 1.29}, "LAK": {"sign": "as of holes", "Hall_density_1e22_per_cm3": 2.48, "Hall_density_per_atom": 0.373, "Hall_mobility_for_each_nm_of_path_cm2_V_s": 1.37}, "HSE06": {"sign": "as of holes", "Hall_density_1e22_per_cm3": 2.38, "Hall_density_per_atom": 0.359, "Hall_mobility_for_each_nm_of_path_cm2_V_s": 1.41}, "r²SCAN with spin–orbit coupling": {"sign": "as of holes", "Hall_density_1e22_per_cm3": 2.86, "Hall_density_per_atom": 0.43, "Hall_mobility_for_each_nm_of_path_cm2_V_s": 1.16}}, "by_band_in_r²SCAN_for_equal_paths": {"about": "The bands near the Fermi level, upwards in energy, but for those with next to no part. Two that a screw axis sticks together on a face of the zone count as one.", "bands": [{"percent_of_the_conductivity": 19.7, "part_of_the_mean_Hall_coefficient_1e-10_m3_C": 2.08}, {"percent_of_the_conductivity": 32.0, "part_of_the_mean_Hall_coefficient_1e-10_m3_C": 1.57}, {"percent_of_the_conductivity": 48.3, "part_of_the_mean_Hall_coefficient_1e-10_m3_C": -1.26}]}, "magnetoresistance": {"about": "The rise of the resistivity in a field, in % and to no finer than 0.001, for equal paths. It depends only on the field times the path. A mean is over fields and currents along x, y and z. These values have no lab check.", "transverse_mean": {"r²SCAN": {"100 T nm": 1.3, "1000 T nm": 23.0}, "PBEsol": {"100 T nm": 1.3, "1000 T nm": 23.0}, "LAK": {"100 T nm": 1.3, "1000 T nm": 23.0}, "HSE06": {"100 T nm": 1.2, "1000 T nm": 21.0}, "r²SCAN with spin–orbit coupling": {"100 T nm": 1.6, "1000 T nm": 34.0}}, "longitudinal_mean": {"r²SCAN": {"100 T nm": 0.53, "1000 T nm": 9.9}, "PBEsol": {"100 T nm": 0.53, "1000 T nm": 9.8}, "LAK": {"100 T nm": 0.55, "1000 T nm": 9.9}, "HSE06": {"100 T nm": 0.41, "1000 T nm": 8.7}, "r²SCAN with spin–orbit coupling": {"100 T nm": 0.34, "1000 T nm": 7.1}}, "in_r²SCAN_at_100_T_nm": {"field along x": {"current along x": 0.79, "current along y": 0.73, "current along z": 2.1}, "field along y": {"current along x": 1.2, "current along y": 0.29, "current along z": 1.1}, "field along z": {"current along x": 1.9, "current along y": 0.91, "current along z": 0.53}}}, "Fermi_surface": {"r²SCAN": {"rho_lambda_1e-16_ohm_m2": {"along a": 27.0, "along b": 15.8, "along c": 15.9, "mean": 18.4}, "mean_speed_1e5_m_s": 4.21, "ballistic_conductance_1e15_S_m2": {"(001)": 0.446, "(100)": 0.315, "(010)": 0.448, "(110)": 0.345, "(101)": 0.332, "(011)": 0.442, "(111)": 0.349}}, "PBEsol": {"rho_lambda_1e-16_ohm_m2": {"along a": 28.0, "along b": 16.0, "along c": 15.6, "mean": 18.5}, "mean_speed_1e5_m_s": 3.97, "ballistic_conductance_1e15_S_m2": {"(001)": 0.45, "(100)": 0.306, "(010)": 0.444, "(110)": 0.338, "(101)": 0.326, "(011)": 0.441, "(111)": 0.343}}, "LAK": {"rho_lambda_1e-16_ohm_m2": {"along a": 27.1, "along b": 15.7, "along c": 15.9, "mean": 18.4}, "mean_speed_1e5_m_s": 4.25, "ballistic_conductance_1e15_S_m2": {"(001)": 0.447, "(100)": 0.314, "(010)": 0.449, "(110)": 0.345, "(101)": 0.332, "(011)": 0.444, "(111)": 0.35}}, "HSE06": {"rho_lambda_1e-16_ohm_m2": {"along a": 28.2, "along b": 15.6, "along c": 16.3, "mean": 18.6}, "mean_speed_1e5_m_s": 5.2, "ballistic_conductance_1e15_S_m2": {"(001)": 0.436, "(100)": 0.307, "(010)": 0.45, "(110)": 0.337, "(101)": 0.323, "(011)": 0.439, "(111)": 0.342}}, "r²SCAN with spin–orbit coupling": {"rho_lambda_1e-16_ohm_m2": {"along a": 27.3, "along b": 15.6, "along c": 17.1, "mean": 18.8}, "mean_speed_1e5_m_s": 4.06, "ballistic_conductance_1e15_S_m2": {"(001)": 0.42, "(100)": 0.31, "(010)": 0.446, "(110)": 0.34, "(101)": 0.326, "(011)": 0.436, "(111)": 0.344}}}, "at_0_K": {"Hall_coefficient_1e-10_m3_C": {"r²SCAN": {"equal_mean_free_paths": {"field along a": -1.04, "field along b": 1.54, "field along c": 7.5, "mean": 2.67}, "equal_relaxation_times": {"field along a": -1.69, "field along b": 2.29, "field along c": 7.48, "mean": 2.69}}}, "largest_change_of_a_component_with_finer_meshes_and_sheets_in_r²SCAN": {"equal_mean_free_paths": {"1e-10_m3_C": 0.001, "percent_of_the_largest_component": 0.0}, "equal_relaxation_times": {"1e-10_m3_C": 0.004, "percent_of_the_largest_component": 0.1}}}, "copper_calculated_likewise": {"Hall_coefficient_at_295_K_1e-10_m3_C": {"with_the_phonons'_scattering": {"r²SCAN": -0.399, "PBEsol": -0.389, "RPBE": -0.477}, "equal_mean_free_paths": {"r²SCAN": -0.357, "PBEsol": -0.358, "LAK": -0.35, "HSE06": -0.375}, "equal_relaxation_times": {"r²SCAN": -0.452, "PBEsol": -0.453, "LAK": -0.444, "HSE06": -0.472}}, "transverse_magnetoresistance_at_100_T_nm_percent": {"r²SCAN": 0.027, "PBEsol": 0.027, "LAK": 0.027, "HSE06": 0.028}}, "structure_in_r²SCAN": {"conventional_cell": {"lengths_A": [3.8233, 9.806, 12.8524], "angles_deg": [90.0, 90.0, 90.0]}, "primitive_vectors_A": [[1.9117, -4.903, 0.0], [1.9117, 4.903, 0.0], [0.0, 0.0, 12.8524]], "fractional_sites": [["Hf", 0.8664, 0.1336, 0.25], ["Hf", 0.1336, 0.8664, 0.75], ["Hf", 0.5735, 0.4265, 0.1177], ["Hf", 0.4265, 0.5735, 0.6177], ["Hf", 0.5735, 0.4265, 0.3823], ["Hf", 0.4265, 0.5735, 0.8823], ["Ni", 0.7188, 0.2812, 0.588], ["Ni", 0.2812, 0.7188, 0.088], ["Ni", 0.7188, 0.2812, 0.912], ["Ni", 0.2812, 0.7188, 0.412], ["Si", 0.1614, 0.8386, 0.25], ["Si", 0.8386, 0.1614, 0.75], ["Si", 0.8883, 0.1117, 0.0407], ["Si", 0.1117, 0.8883, 0.5407], ["Si", 0.8883, 0.1117, 0.4593], ["Si", 0.1117, 0.8883, 0.9593]]}, "notes_on_the_results": {"doubts": ["In HSE06 the program warned of a possible lower state, with a gap or unpaired spins, though true metals can get that warning too. None was searched for."]}, "run_times": ["r²SCAN relaxation of the crystal, with a search for lower electronic states, in our DFT code (16 atoms): 344 s on 32 vCPUs (AMD EPYC).", "r²SCAN Fermi sheets at 295 K, with their orbits in a magnetic field, in our DFT code (16 atoms): 375 s on 16 vCPUs (AMD EPYC).", "r²SCAN Fermi sheets at 0 K, with their orbits in a magnetic field, in our DFT code, 2 runs (16 atoms): 106 to 243 s each on 16 vCPUs (AMD EPYC 9755).", "PBEsol Fermi sheets at 295 K, with their orbits in a magnetic field, in our DFT code (16 atoms): 619 s on 16 vCPUs (AMD EPYC 9755).", "LAK Fermi sheets at 295 K, with their orbits in a magnetic field, in our DFT code (16 atoms): 711 s on 16 vCPUs (Intel Xeon).", "HSE06 Fermi sheets at 295 K, with their orbits in a magnetic field, in our DFT code (16 atoms): 1,157 s on 16 vCPUs (AMD EPYC 9755).", "r²SCAN with spin–orbit coupling Fermi sheets at 295 K, with their orbits in a magnetic field, in our DFT code, in which at least one calculation stopped for want of memory: 2,508 s on 16 vCPUs (AMD EPYC 9755).", "r²SCAN with spin–orbit coupling Fermi sheets at 295 K, with their orbits in a magnetic field, in our DFT code (16 atoms): 448 s on 16 vCPUs (AMD EPYC 9755).", "r²SCAN with spin–orbit coupling Fermi sheets at 295 K, for the sum over their triangles, in our DFT code (16 atoms): 520 s on 16 vCPUs (AMD EPYC)."]}